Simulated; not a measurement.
{"formula": "TlInThCl6", "space_group": "P-31c", "property": "refractive index and optical absorption", "method": {"name": "r²SCAN+rVV10 by independent particles, moved to HSE06's gap, without excitons, local fields, phonons or spin–orbit coupling", "program": "dft", "known_error": "In our tests on 54 crystals with direct gaps over 1.2 eV, it missed the refractive index measured below the gap by 3% on average, while Abbe numbers were about a quarter too high, and absorption near the edge was often only half the measured."}, "notes": ["If p, d or f levels of Tl form a band edge, spin–orbit coupling mixes them, which can brighten a weak or forbidden transition, though not one that parity forbids, and can shrink the spread between polarisations.", "The onsets share the error of HSE06's gap. In our tests on ten halides of Tl or Pb, HSE06 without spin–orbit coupling missed the measured gap by 0.3 eV on average, either way.", "In our tests on five halides of Tl or Pb, HSE06's gap with the coupling was 0.4 to 1.0 eV narrower than the measured one.", "The remaining notes are on the crystal's structure and ground state.", "Without spin–orbit coupling, the gap in r²SCAN+rVV10 of a halide of Tl or Pb is typically about 10% too narrow.", "With spin–orbit coupling a gap in r²SCAN+rVV10 is usually too narrow, so it needn't be nearer the real one than the gap without."], "caution": "Some of these results are doubtful; see the notes after them.", "values": {"refractive_index_at_long_wavelengths": 1.84, "electronic_permittivity": 3.38, "refractive_index_at_589_nm": 1.89, "refractive_index_at_589_nm_by_polarisation": {"across c": 1.91, "along c": 1.83}, "birefringence_at_long_wavelengths": 0.071, "birefringence_at_589_nm": 0.079, "abbe_number": 25, "onset_of_direct_absorption_at_1_per_μm_eV": 4.7, "onset_above_band_gap_eV": 0.19, "onset_of_direct_absorption_at_10_per_μm_eV": 4.93, "direct_absorption_at_589_nm_per_μm": 0, "efficiency_of_an_ideal_solar_cell_0.5_μm_thick_by_direct_absorption_percent": 0.0}, "structure": {"cell": {"a": 7.817, "c": 11.712}, "sites": [["Tl", "2b", 0, 0, 0], ["In", "2c", "1/3", "2/3", 0.25], ["Th", "2d", "2/3", "1/3", 0.25], ["Cl", "12i", 0.0441, 0.382, 0.6231]], "relaxed_in": "r²SCAN+rVV10", "starting_structure": "a calculated one from the Alexandria database"}, "ground_state": {"method": "r²SCAN+rVV10", "program": "dft", "energy_above_hull_meV_per_atom": 86, "magnetic_order": "none"}, "notes_on_the_results": {"notes": ["Every transition is moved up by 0.88 eV, which makes the least direct gap 4.59 eV, as in HSE06. The band gap in HSE06 is 4.51 eV, and without phonons nothing is absorbed between the two.", "The transition across r²SCAN+rVV10's least direct gap, at Γ, is weak: its Kane energy 2|p|²/m is 0.10 eV, as a mean over polarisations (0.00 across c and 0.29 along c). The first transition at that point whose mean Kane energy is 1 eV or more lies 0.73 eV higher.", "Some polarisation reaches 1 per μm at 4.62 eV, and at 4.71 eV all of them do, a spread of 0.09 eV. By axis, it is first reached at 4.71 eV across c and 4.62 eV along c.", "Up to 12 eV, the mean ε₂, smoothed by 0.1 eV, has peaks of 3.9 at 5.6 eV, 5.4 at 7.7 eV and 3.6 at 11.0 eV.", "Spin–orbit coupling, which is left out, narrows the least direct gap by 0.27 eV, and may move the onsets by as much."]}, "run_times": {"this_property": ["HSE06 single point with band energies (18 atoms, 12 k-points, bands at 2 k-points): 16 s on 16 vCPUs (AMD EPYC).", "r²SCAN+rVV10 single point with independent-particle optics (18 atoms, 24 k-points, 210 bands, k·p interpolation between the k-points): 2.5 min on 4 vCPUs (Intel Xeon).", "r²SCAN+rVV10 single point with independent-particle optics (18 atoms, 24 k-points, 1 k-point for the optics, 74 empty bands): 61 s on 4 vCPUs (Intel Xeon).", "Together these used 18 vCPU-minutes."]}}